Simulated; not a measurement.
{"material": "amorphous SiO₂/largely crystalline HfO₂ with an oxide layer of 75% Be and 25% Ti", "family": "dipole layers between amorphous silica and largely crystalline hafnia", "design": {"dopant": "Ti", "codopant": "Be", "share": 75}, "added_cations_1e14_per_cm2": {"Be": 5.44, "Ti": 1.81}, "method": "Learned potentials made this structure. NEP89 quenched the two films, and PET-MAD relaxed them, and then, with every mass set to 25 u, melted the middle of the stack at 5000 K, held it at 3200 K for 4.5 ps, cooled it to 1400 K in 9 ps and then to 100 K, and relaxed it. r²SCAN at 500 eV (PAW, Γ point, dipole correction) then relaxed it for up to 12 steps, towards 0.12 eV/Å. Atoms tagged 0 stayed where the potentials put them, and those tagged 2 moved as one body. The undoped stacks' and crystalline oxides' values were calculated beforehand in the DFT code, with the same PAW files. A threshold shift is the vacuum step of a blank, which is the same stack with a layer of HfO₂, less this stack's.", "check_against_measurements": "This method missed its check: for six elements, differences between mean shifts were 0.32 V off, where 0.25 was allowed and predicting no change gives 0.44. That supports a large change's direction, and not its size. The other quantities are unchecked. No measured shift was compared for Be. Measured with Ti alone, in other stacks: about +0.25 V for 1 nm of its oxide (Maeng et al., Applied Physics Letters 96, 082905, 2010).", "limits": "There is no silicon channel, gate metal or fixed charge, and the layer was put at the interface by hand. The potentials have no explicit long-range electrostatics. PET-MAD's energies favour large dipoles more than r²SCAN's do, so it probably exaggerates differences between layers. The slab's free faces can set its gap. The melt's height is fixed by an assumed volume for each oxide, which the added thickness mostly repeats.", "note": "This is one small glass. Its step scatters from glass to glass by 0.6 to 1.2 V, depending on the layer, so only the mean of many is a prediction. A state's shares are as the DFT code divides it among the atoms, and another division would give other shares.", "zero_of_the_shifts": "The blank only adds HfO₂ to HfO₂, which should shift nothing, yet its vacuum step lies 0.26 ± 0.05 V from that of the stack with no layer, for an unknown cause. So the zero of these shifts is unsure by about that much, and those from the blank were mostly more negative than the measured ones.", "threshold_shift_of_all_cells_V": {"mean": 0.125, "standard_error": 0.074, "cells": 128, "mean_from_the_stack_with_no_layer": 0.389}, "r2SCAN": {"vacuum_step_hafnia_less_silica_eV": -0.565, "slab_gap_eV": 3.353, "highest_filled_state_shares": {"Si": 0.0, "O": 0.96, "Hf": 0.04, "Be": 0.0, "Ti": 0.0}, "lowest_empty_state_shares": {"Si": 0.01, "O": 0.21, "Hf": 0.02, "Be": 0.01, "Ti": 0.75}, "threshold_shift_V": -0.676, "largest_force_left_eV_per_angstrom": 0.052, "dopants": {"Be": {"effective_coordination_number": 3.14, "oxygen_bond_angstrom": 1.576, "share_of_its_oxygens_on_Si": 0.5, "share_of_its_oxygens_on_Hf": 0.56}, "Ti": {"effective_coordination_number": 4.13, "oxygen_bond_angstrom": 1.844, "share_of_its_oxygens_on_Si": 0.44, "share_of_its_oxygens_on_Hf": 0.33}}, "Si_O_Si_bridges": 39, "oxygens_on_one_Si": 18, "O_O_bonds": 0}, "structure_from_the_learned_potentials": {"cell_angstrom": [10.5, 10.5, 28.0], "elements": "Si Si O O O O Si Si O Si Si Si O O Si O O O O O Si Si Si O Si Si O O Si Si O Si O O O O O Si Si O O O O O O O O O O O Si O Si O O O Si O O O Si O O O O O O O O Si Si O O O O O Hf Hf Hf O O O Hf O O O O O Hf O Hf O Hf O O O O Hf O O Hf O Hf Hf Hf O O Hf Hf O Hf O O O O O Hf O O O O O Hf Hf Hf O Hf O Hf O O O O O O Hf O O O O O Hf O Hf O O Be O Be Be O Be Ti O O Ti O Be Be O O O", "tags": "111011101000100000101010100111110001000011100110010010100101111001100101112111111212122221212121122212221112112222121112212121122211112222221121111111111111111111", "positions_angstrom": [[0.481, 1.318, 10.351], [8.057, 1.155, 9.204], [1.807, 5.611, 9.519], [2.651, 1.291, 7.235], [9.219, 2.744, 18.361], [4.399, 8.198, 17.733], [4.537, 9.861, 14.097], [8.625, 1.405, 6.125], [7.82, 9.598, 12.126], [2.862, 2.906, 7.165], [1.826, 6.92, 8.518], [10.411, 3.842, 6.076], [6.049, 7.593, 12.332], [6.499, 3.457, 7.399], [7.624, 4.631, 7.443], [4.256, 3.054, 6.244], [7.015, 5.874, 6.619], [8.949, 10.359, 5.703], [2.029, 9.118, 15.297], [7.37, 8.236, 5.577], [8.388, 3.102, 12.728], [3.783, 0.12, 7.272], [2.07, 3.989, 9.77], [3.461, 9.398, 6.241], [7.467, 8.001, 11.764], [7.291, 8.768, 8.783], [8.755, 1.414, 7.768], [0.69, 5.888, 11.931], [10.212, 6.716, 12.84], [7.194, 4.0, 10.198], [6.922, 0.905, 17.155], [3.719, 5.062, 15.262], [2.096, 7.242, 5.372], [6.136, 8.044, 7.893], [7.091, 1.838, 5.639], [0.88, 2.864, 9.901], [9.135, 4.276, 6.988], [0.604, 6.722, 5.859], [6.324, 7.329, 6.43], [3.176, 3.6, 8.624], [5.646, 0.205, 13.128], [9.744, 2.35, 12.837], [7.151, 2.397, 9.744], [7.843, 4.937, 9.006], [9.776, 2.42, 5.493], [7.523, 7.968, 10.147], [1.611, 8.293, 9.294], [1.421, 3.504, 6.658], [3.222, 7.095, 7.695], [8.268, 3.998, 11.416], [3.409, 7.758, 6.217], [8.639, 8.682, 7.824], [9.302, 4.565, 15.05], [4.869, 7.239, 5.708], [2.767, 9.509, 11.202], [10.0, 7.893, 5.594], [8.78, 8.806, 6.176], [1.328, 0.338, 9.395], [7.026, 10.352, 9.031], [5.812, 4.558, 10.824], [7.332, 0.2, 13.155], [8.105, 0.143, 14.525], [4.566, 2.519, 11.964], [5.224, 0.85, 7.048], [3.758, 9.966, 8.733], [0.622, 0.421, 14.316], [2.629, 4.158, 11.282], [0.204, 5.249, 5.239], [0.657, 6.54, 7.477], [2.42, 9.666, 9.651], [5.748, 2.313, 6.527], [9.374, 1.041, 10.194], [8.634, 4.91, 16.46], [10.343, 3.351, 15.31], [7.94, 2.524, 22.756], [9.637, 0.799, 16.882], [5.58, 6.353, 17.459], [2.703, 4.282, 18.476], [2.716, 7.655, 18.704], [1.852, 1.121, 16.735], [5.427, 9.476, 15.327], [2.69, 6.029, 22.75], [8.321, 7.847, 18.841], [10.382, 2.527, 22.699], [3.61, 6.283, 11.984], [7.942, 6.023, 22.751], [2.684, 9.528, 22.753], [10.336, 7.78, 20.742], [9.087, 7.776, 22.329], [3.252, 0.389, 14.195], [6.5, 9.524, 21.228], [6.779, 9.613, 19.128], [9.088, 0.773, 22.331], [9.436, 6.163, 18.537], [7.613, 4.271, 20.939], [4.417, 0.577, 17.527], [7.039, 7.847, 17.222], [3.834, 0.775, 22.329], [5.086, 0.774, 20.744], [7.615, 0.772, 20.943], [0.319, 2.573, 17.086], [5.087, 7.773, 20.742], [3.834, 7.777, 22.326], [3.836, 4.276, 22.33], [8.325, 0.793, 18.643], [2.078, 9.549, 19.081], [8.143, 4.052, 14.009], [1.251, 6.029, 21.223], [1.941, 9.624, 12.992], [1.234, 7.287, 17.369], [6.5, 6.023, 21.228], [7.614, 7.776, 20.941], [5.086, 4.275, 20.746], [10.338, 0.775, 20.743], [9.786, 8.559, 15.749], [10.383, 6.028, 22.696], [1.072, 7.427, 15.41], [3.841, 8.631, 13.298], [3.935, 2.662, 18.855], [2.364, 7.78, 20.934], [2.365, 0.779, 20.937], [1.452, 2.455, 18.971], [6.499, 2.521, 21.229], [5.531, 2.444, 17.678], [1.248, 9.529, 21.223], [6.833, 2.472, 19.146], [5.818, 9.592, 17.276], [10.378, 9.529, 22.698], [1.251, 2.528, 21.225], [2.689, 2.528, 22.754], [0.932, 4.504, 17.459], [6.283, 4.3, 17.38], [6.916, 6.081, 19.12], [3.565, 3.988, 16.546], [5.125, 9.524, 22.696], [9.087, 4.273, 22.326], [5.131, 2.524, 22.702], [5.133, 6.028, 22.702], [7.936, 9.525, 22.761], [2.365, 4.278, 20.939], [3.942, 5.891, 18.557], [8.131, 4.497, 18.358], [10.337, 4.274, 20.74], [2.752, 0.89, 18.59], [7.227, 1.822, 12.646], [9.264, 9.535, 18.747], [0.291, 1.4, 13.129], [8.746, 7.141, 12.319], [0.46, 5.939, 18.097], [5.598, 1.68, 12.483], [10.016, 5.964, 14.364], [2.109, 0.214, 15.427], [4.38, 4.305, 12.044], [4.916, 6.092, 15.657], [1.578, 5.964, 19.25], [9.666, 10.243, 15.417], [0.972, 0.819, 11.874], [4.523, 7.426, 12.463], [2.192, 5.743, 11.63], [2.37, 5.953, 15.059], [0.606, 8.071, 13.278], [4.199, 4.332, 13.885]]}, "structure_after_r2SCAN": {"cell_angstrom": [10.5, 10.5, 28.0], "elements": "Si Si O O O O Si Si O Si Si Si O O Si O O O O O Si Si Si O Si Si O O Si Si O Si O O O O O Si Si O O O O O O O O O O O Si O Si O O O Si O O O Si O O O O O O O O Si Si O O O O O Hf Hf Hf O O O Hf O O O O O Hf O Hf O Hf O O O O Hf O O Hf O Hf Hf Hf O O Hf Hf O Hf O O O O O Hf O O O O O Hf Hf Hf O Hf O Hf O O O O O O Hf O O O O O Hf O Hf O O Be O Be Be O Be Ti O O Ti O Be Be O O O", "tags": "111011101000100000101010100111110001000011100110010010100101111001100101112111111212122221212121122212221112112222121112212121122211112222221121111111111111111111", "positions_angstrom": [[0.545, 1.351, 10.375], [8.091, 1.149, 9.222], [1.808, 5.612, 9.486], [2.651, 1.291, 7.235], [9.537, 3.073, 18.401], [4.715, 8.549, 17.805], [4.765, 10.046, 14.13], [8.625, 1.405, 6.125], [7.996, 9.738, 12.099], [2.862, 2.906, 7.165], [1.826, 6.92, 8.518], [10.411, 3.842, 6.076], [6.281, 7.69, 12.432], [6.499, 3.457, 7.399], [7.624, 4.631, 7.443], [4.256, 3.054, 6.244], [7.015, 5.874, 6.619], [8.949, 10.359, 5.703], [2.274, 9.344, 15.298], [7.37, 8.236, 5.577], [8.617, 3.269, 12.755], [3.783, 0.12, 7.272], [2.147, 4.044, 9.822], [3.461, 9.398, 6.241], [7.656, 8.124, 11.786], [7.291, 8.768, 8.783], [8.755, 1.414, 7.768], [0.938, 6.082, 12.01], [10.442, 6.932, 12.882], [7.302, 4.014, 10.238], [7.209, 1.259, 17.17], [4.009, 5.341, 15.322], [2.096, 7.242, 5.372], [6.136, 8.044, 7.893], [7.091, 1.838, 5.639], [0.974, 2.903, 9.999], [9.135, 4.276, 6.988], [0.604, 6.722, 5.859], [6.324, 7.329, 6.43], [3.176, 3.6, 8.624], [5.885, 0.355, 13.144], [9.983, 2.533, 12.838], [7.219, 2.409, 9.794], [7.843, 4.937, 9.006], [9.776, 2.42, 5.493], [7.588, 8.022, 10.167], [1.622, 8.298, 9.296], [1.421, 3.504, 6.658], [3.222, 7.095, 7.695], [8.437, 4.08, 11.393], [3.409, 7.758, 6.217], [8.639, 8.682, 7.824], [9.57, 4.79, 15.071], [4.869, 7.239, 5.708], [2.836, 9.519, 11.203], [10.0, 7.893, 5.594], [8.78, 8.806, 6.176], [1.357, 0.348, 9.414], [7.026, 10.352, 9.031], [5.956, 4.603, 10.904], [7.568, 0.344, 13.161], [8.377, 0.277, 14.508], [4.711, 2.624, 12.112], [5.224, 0.85, 7.048], [3.758, 9.966, 8.733], [0.887, 0.667, 14.363], [2.807, 4.289, 11.291], [0.204, 5.249, 5.239], [0.657, 6.54, 7.477], [2.437, 9.663, 9.665], [5.748, 2.313, 6.527], [9.435, 1.068, 10.193], [8.93, 5.146, 16.487], [10.653, 3.614, 15.311], [8.287, 2.889, 22.791], [9.896, 1.127, 16.889], [5.88, 6.705, 17.496], [3.004, 4.621, 18.53], [3.029, 8.002, 18.752], [2.124, 1.393, 16.75], [5.657, 9.718, 15.373], [3.037, 6.393, 22.784], [8.635, 8.198, 18.852], [10.729, 2.892, 22.734], [3.83, 6.399, 12.073], [8.289, 6.387, 22.786], [3.03, 9.892, 22.788], [10.682, 8.144, 20.777], [9.434, 8.14, 22.363], [3.503, 0.599, 14.2], [6.847, 9.888, 21.263], [7.092, 9.98, 19.151], [9.434, 1.138, 22.366], [9.743, 6.5, 18.544], [7.96, 4.635, 20.974], [4.713, 0.924, 17.554], [7.339, 8.205, 17.245], [4.181, 1.14, 22.364], [5.433, 1.139, 20.779], [7.962, 1.136, 20.978], [0.617, 2.886, 17.119], [5.433, 8.138, 20.777], [4.181, 8.141, 22.361], [4.183, 4.641, 22.365], [8.611, 1.14, 18.67], [2.4, 9.896, 19.122], [8.42, 4.264, 14.013], [1.597, 6.393, 21.258], [2.15, 9.802, 13.029], [1.566, 7.607, 17.404], [6.847, 6.387, 21.262], [7.961, 8.14, 20.976], [5.433, 4.639, 20.78], [10.684, 1.14, 20.778], [10.075, 8.831, 15.878], [10.73, 6.392, 22.731], [1.322, 7.659, 15.468], [4.08, 8.821, 13.311], [4.244, 2.999, 18.916], [2.711, 8.144, 20.969], [2.712, 1.143, 20.972], [1.763, 2.792, 18.984], [6.846, 2.886, 21.264], [5.815, 2.803, 17.719], [1.594, 9.893, 21.258], [7.149, 2.834, 19.171], [6.116, 9.945, 17.307], [10.725, 9.893, 22.733], [1.598, 2.892, 21.26], [3.036, 2.892, 22.789], [1.237, 4.83, 17.488], [6.584, 4.659, 17.434], [7.235, 6.447, 19.147], [3.876, 4.286, 16.618], [5.472, 9.888, 22.731], [9.434, 4.637, 22.361], [5.478, 2.888, 22.737], [5.48, 6.392, 22.737], [8.282, 9.889, 22.796], [2.712, 4.642, 20.974], [4.244, 6.235, 18.589], [8.428, 4.824, 18.408], [10.684, 4.638, 20.775], [3.053, 1.23, 18.607], [7.451, 1.991, 12.71], [9.573, 9.891, 18.783], [0.512, 1.567, 13.148], [8.989, 7.32, 12.297], [0.774, 6.262, 18.14], [5.818, 1.828, 12.545], [10.246, 6.204, 14.402], [2.35, 0.469, 15.435], [4.554, 4.412, 12.133], [5.182, 6.402, 15.703], [1.885, 6.307, 19.285], [9.937, 10.502, 15.478], [1.081, 0.882, 11.887], [4.749, 7.554, 12.547], [2.42, 5.852, 11.763], [2.642, 6.2, 15.086], [0.798, 8.297, 13.33], [4.491, 4.538, 13.979]]}, "run_times": ["melt and quench of 2 cells with the learned potential PET-MAD, 64 runs (162 atoms): 3,351 to 7,059 s each on 4 vCPUs (AMD EPYC).", "r²SCAN relaxation, 128 runs (162 atoms): 124 to 1,234 s each on 16 vCPUs (AMD EPYC, Intel Xeon).", "HSE06 single point, 4 runs (162 atoms): 381 to 1,154 s each on 16 vCPUs (AMD EPYC, Intel Xeon)."]}